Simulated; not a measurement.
{"formula": "Pd3Cu2Au8", "space_group": "P2/m", "property": "electric field gradients and quadrupole couplings", "method": {"name": "r²SCAN", "program": "dft", "known_error": "In our tests on 74 crystals, 83 quadrupole couplings of various elements lay typically 10% from the measured ones, and within 25% four times in five, though small ones can be far off."}, "notes": ["Spin–orbit coupling is left out, which can move the gradients at and beside Au. In our tests it moved some heavy elements' by next to nothing, and Bi's in Bi₂Se₃ by over half."], "caution": "Some of these results are doubtful; see the notes after them.", "values": {"sites": null}, "structure": {"cell": {"a": 6.404, "b": 4.039, "c": 8.449, "beta": 102.38}, "sites": [["Pd", "1a", 0, 0, 0], ["Pd", "2n", 0.2774, 0.5, 0.9224], ["Cu", "2m", 0.306, 0, 0.425], ["Au", "2m", 0.1087, 0, 0.6787], ["Au", "2m", 0.4368, 0, 0.1485], ["Au", "2n", 0.1522, 0.5, 0.2316], ["Au", "2n", 0.3916, 0.5, 0.6239]], "relaxed_in": "r²SCAN", "starting_structure": "a calculated one from the Alexandria database"}, "ground_state": {"method": "r²SCAN", "program": "dft", "energy_above_hull_meV_per_atom": 51, "magnetic_order": "none"}, "notes_on_the_results": {"notes": ["The gradients are for atoms at rest. Vzz is the tensor's principal value of largest size, in 10²¹ V/m², and η its asymmetry. C_Q is the size of eQVzz/h, for ¹⁹⁷Au, which has spin 3/2 and Q = +547 mb (Stone, IAEA, INDC(NDS)-0833, 2021). A site's number counts its element's sites in the structure's order. None is given as a value, since a gradient at Au didn't settle.", "At Au1, Vzz = −5.79 at 41° to its shortest bond (to Cu) and η = 0.25, so ¹⁹⁷Au has C_Q = 76.6 MHz and its NQR line at 38.7 MHz.", "The gradient at Au2 didn't settle, since its Vzz of about +0.35 changes by 0.17 on a coarser mesh of k-points.", "At Au3, Vzz = +6.40 towards a neighbouring Pd and η = 0.46, so ¹⁹⁷Au has C_Q = 84.6 MHz and its NQR line at 43.8 MHz.", "At Au4, Vzz = +9.90 towards a neighbouring Au and η = 0.79, so ¹⁹⁷Au has C_Q = 131 MHz and its NQR line at 71.9 MHz.", "By Löwdin's projections, Au1's d orbitals hold 9.77 electrons, and dxy + dx²−y² − (dxz + dyz)/2 − dz² is +0.03, with z along the axis of Vzz; Au3's d orbitals hold 9.76 electrons, and dxy + dx²−y² − (dxz + dyz)/2 − dz² is −0.02, with z along the axis of Vzz; Au4's d orbitals hold 9.76 electrons, and dxy + dx²−y² − (dxz + dyz)/2 − dz² is −0.03, with z along the axis of Vzz. These counts move charge from anions to cations, so they compare only between sites with like neighbours, and to about 0.03 electron. A positive imbalance makes Vzz more positive, but uneven p orbitals, which aren't counted, often outweigh it.", "Vzz at other sites: Pd1 +1.71, Pd2 −0.37, Cu +0.76. Vzz at Pd2 is unsure, since it changes much with the k-points.", "At another element's site that isn't called unsure, a coarser mesh of k-points may change the gradient by up to a quarter, or by 0.04 × 10²¹ V/m² where it is small."]}, "run_times": {"this_property": ["r²SCAN single point with electric field gradients, 2 runs (13 atoms, 800 eV cutoff): 72 s (420 k-points) and 2.4 min (864 k-points) on 16 vCPUs (Intel Xeon).", "r²SCAN single point (13 atoms, 420 k-points): 17 s on 16 vCPUs (AMD EPYC).", "Together these used 62 vCPU-minutes."]}}